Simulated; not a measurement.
{"formula": "Pd2Zn", "space_group": "Pnma", "property": "pair of antisites", "of": {"defect": "Pd and Zn on each other's sites", "charge": 0}, "method": {"name": "r²SCAN supercell, relaxed in a fixed cell", "program": "dft", "known_error": "It wasn't checked against measurement; in our tests larger cells changed it by up to 0.52 eV, and may change it by more where the two atoms aren't neighbours or leave their sites."}, "notes": ["Two nearby atoms of unlike elements, from among Pd and Zn, were exchanged in a supercell of 48 atoms that repeats every 9.4 Å, and all atoms were relaxed in the fixed cell.", "An element's sites are numbered in the order in which the structure lists them."], "caution": "The crystal's structure or ground state is in some doubt; see the notes after the results.", "values": {"energy_to_exchange_two_nearby_atoms_eV": 0.9}, "structure": {"cell": {"a": 5.349, "b": 4.151, "c": 7.742}, "sites": [["Pd", "4c", 0.0403, 0.25, 0.2233], ["Pd", "4c", 0.1717, 0.25, 0.5692], ["Zn", "4c", 0.1849, 0.25, 0.9006]], "relaxed_in": "r²SCAN", "starting_structure": "a calculated one from the Materials Project"}, "ground_state": {"method": "r²SCAN", "program": "dft", "energy_above_hull_meV_per_atom": 0, "magnetic_order": "none"}, "notes_on_the_results": {"notes": ["The cheapest pair is Pd1–Zn (2.62 Å), whose exchange takes 0.90 eV.", "The mean distance to the atoms that were nearest to each site goes from 2.76 to 2.73 Å with Zn on Pd1's site (8 Pd and 4 Zn, which end at 2.56 to 2.91 Å) and from 2.61 to 2.67 Å with Pd on Zn's site (1 Zn and 7 Pd, which end at 2.56 to 2.74 Å).", "A learned potential (PET-OMat) gave DFT its first guesses, and found no other low minimum by pushing the atoms around this pair, leaving aside any in which it goes back. Also relaxed: Pd1–Zn (2.58 Å), 0.02 eV higher; Pd1–Zn (2.89 Å), 0.27 eV higher; Pd2–Zn (2.57 Å), 0.58 eV higher; Pd2–Zn (2.61 Å), 0.59 eV higher; Pd2–Zn (2.76 Å), 0.71 eV higher. Part of that comparison is only on the relaxation's coarser k-points.", "The remaining notes are on the crystal's structure and ground state.", "Learned potentials relaxed some other structures of this formula and put them higher, and DFT didn't calculate them, so one may still be lower."]}, "run_times": {"this_property": ["The learned potential PET-OMat, relaxations of a supercell with an antisite pair (48 atoms, 6 defect positions): 15 s on 16 vCPUs (AMD EPYC).", "r²SCAN relaxation in a fixed cell, 7 runs (48 atoms, 3×3×3 k-mesh, 4 steps): 43 s to 2.4 min each on 16 vCPUs (Intel Xeon), summing to 8.1 min.", "r²SCAN single point, 15 runs: from 15 s (12 atoms, 864 k-points) to 4.8 min (48 atoms, 3×3×3 k-mesh, spin-polarised) on 16 vCPUs (Intel Xeon), summing to 29 min.", "r²SCAN single point (12 atoms, 108 k-points): 19 s on 4 vCPUs (Intel Xeon).", "Together these used 10 vCPU-hours.", "Its runs, timed or not, include those on the perfect crystal."]}}